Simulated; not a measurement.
{"material": "amorphous In₆₅Zn₁₈Ga₁₁Si₆ oxide", "nominal_atomic_percent": {"Ga": 4.51, "In": 26.64, "O": 59.02, "Si": 2.46, "Zn": 7.38}, "how_its_cells_were_made": "The learned potential PET-MAD-S 1.6 cooled 6 melts of about 100 atoms (starting temperature 3100 to 3600 K) at 68 to 78 K/ps, with its pressure corrected to DFT's, to 45% of their starting temperature, and then to 300 K in a few ps. VASP, in r²SCAN+rVV10 without spin, then relaxed each glass's atoms and volume at 0 K. Springs kept the hot anions from pairing. So fast a quench leaves more disorder than a real glass has, and the composition may really crystallise or unmix.", "cell": "Number 6 of 6. One cell's values scatter about the glass's.", "atoms_in_the_cell": {"Ga": 4, "In": 26, "O": 58, "Si": 3, "Zn": 7}, "structure": {"method": "A learned potential's quench, last relaxed in r²SCAN+rVV10 by our DFT code.", "cubic_cell_side_angstrom": 10.775, "positions_angstrom": {"Ga": [[10.77, 6.44, 4.86], [5.76, 2.33, 5.79], [7.81, 6.3, 4.81], [4.14, 0.09, 6.77]], "In": [[9.41, 6.53, 8.1], [5.68, 7.63, 2.66], [3.78, 2.88, 8.98], [4.74, 5.62, 10.31], [6.41, 0.4, 8.85], [1.71, 9.09, 7.7], [2.68, 6.13, 2.3], [6.52, 5.16, 7.55], [8.54, 1.2, 0.63], [4.7, 5.49, 4.97], [8.9, 3.3, 5.06], [3.51, 8.74, 0.2], [1.64, 3.5, 3.96], [8.42, 9.15, 2.69], [4.65, 7.84, 7.58], [2.49, 8.23, 4.74], [9.94, 4.4, 2.1], [1.07, 5.26, 10.47], [3.91, 3.05, 1.73], [7.32, 3.64, 10.24], [3.61, 0.27, 3.33], [9.78, 9.5, 9.77], [0.86, 8.79, 2.05], [2.0, 5.19, 7.3], [0.07, 0.74, 3.79], [1.41, 1.28, 0.65]], "O": [[8.53, 7.74, 9.53], [9.36, 5.72, 3.72], [7.18, 1.55, 6.83], [7.99, 10.39, 9.97], [7.47, 0.06, 2.0], [6.2, 6.86, 6.22], [1.32, 1.8, 5.27], [8.5, 9.92, 6.75], [5.71, 9.72, 7.31], [2.26, 1.86, 2.66], [1.86, 9.98, 3.71], [0.46, 5.72, 8.5], [5.06, 1.46, 2.39], [8.11, 5.01, 8.84], [5.55, 4.04, 9.09], [0.97, 4.94, 5.41], [3.48, 6.35, 6.52], [1.11, 7.13, 3.43], [4.36, 6.93, 1.08], [8.16, 3.36, 1.47], [9.83, 8.77, 1.06], [10.38, 0.91, 1.73], [3.53, 4.38, 3.47], [10.35, 3.02, 3.61], [7.26, 7.83, 1.3], [5.17, 3.97, 6.32], [6.37, 5.66, 3.63], [3.28, 2.05, 0.02], [9.88, 5.49, 0.4], [8.95, 2.32, 9.59], [0.13, 0.57, 9.73], [1.39, 4.49, 1.81], [10.57, 8.7, 8.1], [5.47, 4.28, 1.06], [0.03, 2.15, 7.61], [2.04, 10.05, 0.84], [2.94, 4.89, 9.48], [6.49, 1.69, 10.56], [5.78, 6.89, 9.06], [7.99, 4.79, 6.01], [7.05, 10.66, 4.8], [6.9, 2.82, 4.26], [10.04, 9.53, 3.95], [7.32, 8.06, 4.12], [4.74, 1.35, 7.98], [5.31, 9.72, 10.27], [4.64, 9.49, 2.28], [3.09, 8.28, 8.96], [9.26, 7.04, 5.99], [3.42, 9.2, 6.31], [9.3, 1.27, 5.29], [0.92, 7.87, 5.98], [1.75, 7.22, 0.72], [3.94, 7.12, 3.8], [4.46, 1.08, 5.22], [2.45, 3.09, 7.3], [0.69, 3.03, 10.14], [2.16, 0.44, 7.39]], "Si": [[1.47, 1.84, 6.88], [8.05, 0.46, 5.94], [10.5, 2.09, 9.23]], "Zn": [[6.69, 4.06, 2.61], [6.84, 8.88, 5.87], [8.87, 7.02, 0.56], [6.7, 1.12, 3.38], [6.77, 8.4, 10.14], [9.97, 8.92, 5.96], [5.65, 0.14, 0.99]]}}, "density": {"method": "The volume that VASP's r²SCAN+rVV10 gave after the learned potential's quench.", "known_error": "It was 4% from the measured density (root mean square) in 45 oxide glasses and dense films.", "g_per_cm3": 6.28}, "thermal_conductivity": {"method": "Calculated by the harmonic theory of Allen and Feldman, in r²SCAN+rVV10 without spin, by our plane-wave PAW DFT code. That relaxed the cell's atoms again at its volume, to 0.003 eV/Å, and found its force constants by perturbation theory, at 500 eV and Γ. They were interpolated to 4×4×4 wavevectors, with the long-ranged forces of the Born charges. A mode's diffusivity sums its couplings to the others by the heat flux, and we gave that sum's delta function a Gaussian's standard deviation of 1 meV, which is four spacings of the lower half of the modes. The modes have Bose–Einstein statistics, and the structure is frozen at every temperature. Anharmonicity, the long free paths of sound waves, any electrons' heat and a film's interfaces are left out.", "known_error": "It usually reads low, and it failed its check on films. For about 55 bulk oxide glasses at room temperature, it gave a median 0.8 of the measured value, and 0.65 to 1.1 for eight in ten. About a quarter of those were measured as diffusivities, which we multiplied by our own heat capacities. For 19 oxide and nitride films the median was 0.8 too, but that range was 0.5 to 1.6, and it predicted the changes between one laboratory's films no better than assuming none. In–Zn and In–Ga–Zn oxides read 0.45 to 0.75, and no oxide of Hf or Zr could be checked. Other temperatures are nearly unchecked, and the cold values can be much lower still, as Si₃N₄'s was at 100 K.", "at_300_k_w_per_m_k": 0.803, "along_x_y_and_z_at_300_k_w_per_m_k": [0.858, 0.793, 0.757], "by_temperature_w_per_m_k": {"100 K": 0.454, "150 K": 0.597, "200 K": 0.693, "250 K": 0.758, "300 K": 0.803, "400 K": 0.855, "500 K": 0.884, "600 K": 0.9}}, "dielectric_response": {"method": "Perturbation theory in r²SCAN+rVV10 by our DFT code, on a shifted 2×2×2 mesh, with the ions' part from the harmonic modes at Γ. One soft mode can dominate that part in a cell.", "known_error": "These weren't themselves checked against measurements. In 356 oxide cells both constants were a median 2% above those of a method in VASP, whose static constant erred by about 25% against measured oxides. That one was 1.6 to 1.8 times too high for five of nine films with much La or Zr, and only 0.4 to 0.6 of the four highest measured constants, those of Nb₂O₅, SrTa₂O₆, LaLuO₃ and a bismuth borate.", "electronic_dielectric_constant": 4.2, "static_dielectric_constant": 15.4, "mean_born_charges_e": {"Ga": 3.07, "In": 3.23, "O": -2.09, "Si": 3.26, "Zn": 2.13}}, "run_times": ["r²SCAN+rVV10 relaxation, perturbation theory with a field and Allen–Feldman sums in our DFT code (98 atoms): 827 s on 16 vCPUs (AMD EPYC)."]}